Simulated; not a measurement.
{"formula": "AlCr3VS8", "space_group": "R3m", "property": "band gap", "method": {"name": "HSE06, without phonons or spin–orbit coupling", "program": "dft", "known_error": "In our tests on 44 magnetic insulators of 3d metals, HSE06 missed the measured gap, mostly an edge of absorption, by 0.7 eV on average, and was usually too wide."}, "notes": ["Whether the gap is direct is judged in the zone of the magnetic cell, which is twice as large as the crystal's primitive cell and folds its bands.", "HSE06 can open a false gap in a magnetic chalcogenide, pnictide or intermetallic compound of V, Cr, Fe, Co or Ni that is really a metal, or make a real gap far too wide: in one of our tests three times the measured one.", "The remaining notes are on the crystal's structure and ground state.", "r²SCAN can choose the wrong magnetic order, or give one to a crystal that really has none."], "caution": "The crystal's structure or ground state is in some doubt; see the notes after the results.", "values": {"band_gap_eV": 1.47, "gap_type": "direct", "least_direct_gap_eV": 1.47}, "structure": {"cell": {"a": 6.978, "c": 16.875}, "sites": [["Al", "3a", 0, 0, 0], ["Cr", "9b", 0.1568, 0.8432, 0.4587], ["V", "3a", 0, 0, 0.6041], ["S", "3a", 0, 0, 0.3776], ["S", "3a", 0, 0, 0.8659], ["S", "9b", 0.1547, 0.8453, 0.7087], ["S", "9b", 0.1701, 0.8299, 0.2054]], "relaxed_in": "r²SCAN", "starting_structure": "a calculated one, made by putting other elements into a structure from the Materials Project or the Crystallography Open Database and relaxing it with the learned potential PET-OMat"}, "ground_state": {"method": "r²SCAN", "program": "dft", "energy_above_hull_meV_per_atom": 6, "band_gap_eV": 0.51, "magnetic_order": "antiferromagnetic"}, "notes_on_the_results": {"notes": ["The remaining notes are on the crystal's structure and ground state.", "In its magnetic order, a distortion strains the crystal by up to 0.5% and shifts atoms by up to 0.03 Å, which is averaged out in the structure that is given."]}, "run_times": {"this_property": ["HSE06 single point with band energies (26 atoms, 18 k-points, bands at 4 k-points, spin-polarised): 2.2 min on 16 vCPUs (AMD EPYC)."]}}